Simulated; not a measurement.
{"formula": "InCSO3F3", "space_group": "P-1", "property": "electric field gradients and quadrupole couplings", "method": {"name": "r²SCAN+rVV10", "program": "dft", "known_error": "In our tests on 74 crystals, 83 quadrupole couplings of various elements lay typically 10% from the measured ones, and within 25% four times in five, though small ones can be far off."}, "notes": ["The gradients are for atoms at rest. Vzz is the tensor's principal value of largest size. A coupling is the size of eQVzz/h, for the isotope's tabulated quadrupole moment Q (Stone, IAEA, INDC(NDS)-0833, 2021). A site's number counts its element's sites in the structure's order.", "Spin–orbit coupling is left out, which can move the gradients at and beside In. In our tests it moved some heavy elements' by next to nothing, and Bi's in Bi₂Se₃ by over half.", "The remaining notes are on the crystal's structure and ground state.", "The gap in r²SCAN+rVV10 is typically 20 to 30% too narrow, by our tests."], "structure": {"cell": {"a": 4.745, "b": 7.294, "c": 16.564, "alpha": 91.33, "beta": 94.59, "gamma": 102.04}, "sites": [["In", "2i", 0.0503, 0.2333, 0.4224], ["In", "2i", 0.094, 0.739, 0.0826], ["C", "2i", 0.3598, 0.7904, 0.8294], ["C", "2i", 0.4865, 0.3062, 0.6791], ["S", "2i", 0.4679, 0.8362, 0.4107], ["S", "2i", 0.4855, 0.6558, 0.9128], ["O", "2i", 0.2206, 0.5891, 0.954], ["O", "2i", 0.2343, 0.0983, 0.5518], ["O", "2i", 0.2886, 0.7063, 0.4601], ["O", "2i", 0.2978, 0.2085, 0.0381], ["O", "2i", 0.3462, -0.0135, 0.3765], ["O", "2i", 0.4187, 0.4948, 0.1281], ["F", "2i", 0.1443, 0.6808, 0.7833], ["F", "2i", 0.2553, 0.6261, 0.2818], ["F", "2i", 0.264, 0.9354, 0.8595], ["F", "2i", 0.3181, 0.2005, 0.7284], ["F", "2i", 0.4246, 0.1456, 0.216], ["F", "2i", 0.3653, 0.4488, 0.6569]], "relaxed_in": "r²SCAN+rVV10", "starting_structure": "a calculated one from the Materials Cloud three-dimensional crystals database, as copied in the data set Massive Atomic Diversity"}, "values": {"sites": {"In1": {"Vzz_1e21_V_per_m2": -7.31, "asymmetry": 0.38, "Vzz_axis": "at 31° to its shortest bond (to O)", "isotope": "115In", "quadrupole_coupling_size_MHz": 136, "highest_NQR_line_MHz": 22.5}, "In2": {"Vzz_1e21_V_per_m2": -7.19, "asymmetry": 0.35, "Vzz_axis": "at 30° to its shortest bond (to O)", "isotope": "115In", "quadrupole_coupling_size_MHz": 134, "highest_NQR_line_MHz": 22.2}, "C1": {"Vzz_1e21_V_per_m2": -3.44, "asymmetry": 0.03}, "C2": {"Vzz_1e21_V_per_m2": -3.42, "asymmetry": 0.02}, "S1": {"Vzz_1e21_V_per_m2": -1.44, "asymmetry": 0.78, "isotope": "33S", "quadrupole_coupling_size_MHz": 2.41, "highest_NQR_line_MHz": 1.32}, "S2": {"Vzz_1e21_V_per_m2": -1.59, "asymmetry": 0.77, "isotope": "33S", "quadrupole_coupling_size_MHz": 2.67, "highest_NQR_line_MHz": 1.46}, "O1": {"Vzz_1e21_V_per_m2": 12.3, "asymmetry": 0.01, "isotope": "17O", "quadrupole_coupling_size_MHz": 7.59, "highest_NQR_line_MHz": 2.28}, "O2": {"Vzz_1e21_V_per_m2": 12.2, "asymmetry": 0.01, "isotope": "17O", "quadrupole_coupling_size_MHz": 7.53, "highest_NQR_line_MHz": 2.26}, "O3": {"Vzz_1e21_V_per_m2": 11.9, "asymmetry": 0.29, "isotope": "17O", "quadrupole_coupling_size_MHz": 7.38, "highest_NQR_line_MHz": 2.18}, "O4": {"Vzz_1e21_V_per_m2": 11.9, "asymmetry": 0.29, "isotope": "17O", "quadrupole_coupling_size_MHz": 7.38, "highest_NQR_line_MHz": 2.18}, "O5": {"Vzz_1e21_V_per_m2": 12.0, "asymmetry": 0.23, "isotope": "17O", "quadrupole_coupling_size_MHz": 7.45, "highest_NQR_line_MHz": 2.21}, "O6": {"Vzz_1e21_V_per_m2": 12.0, "asymmetry": 0.24, "isotope": "17O", "quadrupole_coupling_size_MHz": 7.4, "highest_NQR_line_MHz": 2.19}, "F1": {"Vzz_1e21_V_per_m2": 27.4, "asymmetry": 0.04}, "F2": {"Vzz_1e21_V_per_m2": 27.5, "asymmetry": 0.01}, "F3": {"Vzz_1e21_V_per_m2": 27.4, "asymmetry": 0.02}, "F4": {"Vzz_1e21_V_per_m2": 27.5, "asymmetry": 0.02}, "F5": {"Vzz_1e21_V_per_m2": 27.5, "asymmetry": 0.01}, "F6": {"Vzz_1e21_V_per_m2": 27.4, "asymmetry": 0.02}}}, "ground_state": {"method": "r²SCAN+rVV10", "program": "dft", "energy_above_hull_meV_per_atom": 441, "magnetic_order": "none"}, "notes_on_the_results": {"notes": ["By Löwdin's projections, In1's p orbital along the axis of Vzz holds 0.30 electrons, and the two across it 0.17 each on average; In2's p orbital along the axis of Vzz holds 0.29 electrons, and the two across it 0.17 each on average. These counts move charge from anions to cations, so they compare only between sites with like neighbours, and to about 0.03 electron. In our tests an imbalance of under 0.2 electron followed the gradient poorly."]}, "run_times": {"this_property": ["r²SCAN+rVV10 single point with electric field gradients (36 atoms, 70 k-points): 18 s on 16 vCPUs (AMD EPYC).", "r²SCAN+rVV10 single point (36 atoms, 70 k-points): 39 s on 16 vCPUs (AMD EPYC).", "Together these used 15 vCPU-minutes."]}}